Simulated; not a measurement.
{"formula": "Sm2(SeO3)3", "space_group": "P-1", "property": "effective masses", "method": {"name": "r²SCAN without spin–orbit coupling or phonons, as the bare bands' conductivity masses, averaged over each edge's carriers at 300 K", "program": "Our DFT code and BoltzTraP2 26.3.1"}, "notes": ["A carrier's mass is the harmonic mean over directions.", "The distance to the next band is the least at one k-point, among the states within 0.1 eV of the edge.", "Real 4f levels, which are left out, can lie within the gap, and then take the place of a band edge.", "Coordinates of k are in the reciprocal axes of the conventional cell.", "The remaining notes are on the crystal's structure and ground state.", "Sm is calculated as trivalent, with its 4f electrons held in the core, so their moment and levels are left out. Its PAW file is pslibrary's, regenerated with an added f projector that was set by agreement with VASP.", "Sm's empty 4f level may really lie below the conduction band, and narrow the gap.", "The gap in r²SCAN is usually too narrow, unless a real 4f level lies inside it."], "caution": "Some of these results are doubtful; see the notes after them.", "values": {"electron_mass_mₑ": 2.7, "electron_masses_by_direction_mₑ": {"at 10° from [110]": 1.7, "at 7° from [10−1]": 3.1, "at 26° from [1−10]": 4.5}, "electron_density_of_states_mass_mₑ": 3.9, "effective_density_of_conduction_states_at_300_K_per_cm3": 1.9e+20, "conduction_bottom_at": "near k = (0.17, 0.52, 0.25)", "distance_to_the_next_conduction_band_eV": 0.22, "hole_mass_mₑ": 7.4, "hole_masses_by_direction_mₑ": {"at 15° from [011]": 4.4, "at 21° from [1−11]": 7.6, "at 7° from [11−1]": 21}, "hole_density_of_states_mass_mₑ": 8.2, "effective_density_of_valence_states_at_300_K_per_cm3": 5.9e+20, "valence_top_at": "near k = (0.2, −0.2, 0.3)", "distance_to_the_next_valence_band_eV": 0.01}, "structure": {"cell": {"a": 6.991, "b": 7.946, "c": 9.102, "alpha": 69.93, "beta": 75.75, "gamma": 63.93}, "sites": [["Sm", "2i", 0.127, 0.3507, 0.3228], ["Sm", "2i", 0.2726, 0.6883, 0.8704], ["Se", "2i", 0.0475, 0.8243, 0.2543], ["Se", "2i", 0.3111, 0.2345, 0.9641], ["Se", "2i", 0.3705, 0.7812, 0.4879], ["O", "2i", 0.0388, 0.3333, 0.5935], ["O", "2i", 0.1087, 0.2182, 0.1074], ["O", "2i", 0.1399, 0.7895, 0.6146], ["O", "2i", 0.1736, 0.0196, 0.8364], ["O", "2i", 0.178, 0.6629, 0.1427], ["O", "2i", 0.1999, 0.4376, 0.8209], ["O", "2i", 0.3322, 0.0135, 0.4145], ["O", "2i", 0.4023, 0.3439, 0.0529], ["O", "2i", 0.469, 0.3148, 0.3609]], "relaxed_in": "r²SCAN", "starting_structure": "a calculated one from the Materials Project"}, "ground_state": {"method": "r²SCAN", "program": "our DFT code", "energy_above_hull_meV_per_atom": 0, "magnetic_order_without_4f_moments": "none"}, "notes_on_the_results": {"on_the_method": {"known_error": "We have no test on bands as narrow as its holes', whose masses depend strongly on the functional, and whose real carriers often hop as small polarons."}}, "run_times": {"this_property": ["Our DFT code, r²SCAN single point with band energies, 6 runs (28 atoms, 36 k-points): from 12 s (bands at 2 k-points) to 41 s (bands at 320 k-points) on 16 vCPUs (AMD EPYC), summing to 3.2 min.", "BoltzTraP2, band interpolation and Boltzmann transport (28 atoms, 8 bands, 571 irreducible k-points): 6 s on 4 vCPUs (Intel Xeon).", "Together these used 52 vCPU-minutes."]}}